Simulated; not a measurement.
{"property": "how strain changes a hop's barrier", "host": "fcc Ir", "formula": "Ir", "defect": "Cr on a site of Ir paired with a vacancy of Ir", "symbol": "Cr_Ir–v_Ir", "method": "Plane-wave PAW DFT, in a supercell of 108 sites with 4×4×4 k-points, Methfessel–Paxton smearing of 0.2 eV and the defect's own symmetry, at 0 K and without vibrations, dispersion or spin–orbit coupling. The starts are the lowest form and the highest saddle of the lowest path for long-range travel that a search with elastic bands had found in r²SCAN, without strain and with an older build. That path keeps the vacancy within 3.9 Å of the guest. PBEsol relaxed the atoms to 0.005 eV/Å without strain, and to 0.01 at each strain of the series. The saddle, to twice those forces, came from a minimum-mode search on 2×2×2 k-points that tested its curvature and order once but not its ends, and was mostly followed by relaxations across that mode and our own Newton steps along it. r²SCAN and RPBE each moved the atoms again, without strain. Each method has its own lattice and elastic constants, and its cutoff's middle is 390 eV in PBEsol, 570 eV in r²SCAN and 390 eV in RPBE. Each relaxed cell was searched for lower electronic states of that symmetry. A strained one starts from the unstrained structure and magnetic order, so another form may come lower under strain. Dipoles come from the stress less the perfect supercell's, averaged over the defect's own symmetry.", "known_error": "This kind missed its check against measurements. The main methods missed five measured migration volumes, all small and four of them in metals, by 93% of their mean size on average, and one in its sign. PBEsol came within 15% on average of ten activation volumes of diffusion in Cu, Ag, Au and Al, but those are mostly the vacancy's formation. Five interstitials' anisotropies at rest in bcc metals came within 4% on average, though four were measured only as one range. No compound or saddle's anisotropy was checked. The k-mesh suits the barrier and the migration volume, in which its error mostly cancels, but is coarse for each state's own relaxation volume and dipole. ", "definitions": "Strain and stress are positive in tension. The conventional cell's a lies along x and its b in the plane of x and y, and tensors are listed as xx, yy, zz, yz, xz and xy. The elastic dipole is minus the formation energy's slope in the strain, with the atoms' chemical potentials fixed. The relaxation volume is that energy's slope in the pressure, where 1 Å³ is 6.24 meV/GPa. It's the crystal's change of volume at a fixed number of sites. An atom's listed neighbours are only its nearest, and may leave out bonds that are over about a tenth longer. So these volumes and the series leave out the new site that a vacancy's atom may take elsewhere, which its formation volume and enthalpy would include. The barrier is the saddle's energy over the lowest form's, which needn't lie beside it, and leaves out the defect's formation. The migration dipole is the saddle's less the mean over the lowest form's orientations, and a positive migration volume means that pressure raises the barrier. Under biaxial strain the crystal is a film on the named plane with a free face, and under uniaxial stress a bar along the named direction with free sides, both by linear elasticity. Slopes are for the printed orientation under each equivalent plane or direction. The series takes at each sign the one that lowers the energy most, as if the defect could turn, and does so for the form and the saddle separately, so it gives the easiest copy of this hop, which needn't be enough for long-range travel. The barrier's slopes hold only while a strain splits the lowest form's orientations by less than kT.", "notes": ["Another form lay within 0.15 eV of the lowest, and could fall below it under strain.", "The series changes the barrier by more than the margin at which the search met another path's top. No such rival was strained, so at the larger strains this needn't be the barrier to travel."], "host_crystal": {"space_group": "Fm-3m", "a_b_c_Å": {"PBEsol": [3.83, 3.83, 3.83], "r²SCAN": [3.845, 3.845, 3.845], "RPBE": [3.886, 3.886, 3.886]}, "volume_per_atom_Å3": {"PBEsol": 14.05, "r²SCAN": 14.21, "RPBE": 14.67}, "bulk_modulus_GPa": {"PBEsol": 387, "r²SCAN": 378, "RPBE": 332}, "elastic_constants_in_PBEsol_GPa": {"C11": 649, "C12": 257, "C44": 286}}, "lowest_form": {"structure_in_PBEsol": {"point_group_within_0.04_Å": "4mm", "in_words": "One Cr has 12 Ir at 2.64 to 2.70 Å, and lies on a site of Ir, which in the perfect crystal has 12 neighbours at a mean 2.71 Å. A site of Ir, which in the perfect crystal has 12 neighbours at a mean 2.71 Å, is empty, with 12 Ir at 2.67 to 2.68 Å from its middle.", "nearest_atoms_Å": ["Cr 1.90 0.00 0.00", "Ir 0.02 1.87 0.00", "Ir 0.02 0.00 1.87", "Ir 0.02 -1.87 0.00", "Ir 0.02 0.00 -1.87", "Ir -1.89 1.88 1.88", "Ir -1.89 -1.88 1.88", "Ir -1.89 1.88 -1.88", "Ir -1.89 -1.88 -1.88", "Ir 1.93 1.89 1.89", "Ir -3.79 1.89 0.00", "Ir -3.79 0.00 1.89", "Ir 1.93 -1.89 1.89", "Ir 1.93 1.89 -1.89", "Ir -3.79 -1.89 0.00", "Ir -3.79 0.00 -1.89", "Ir 1.93 -1.89 -1.89", "Ir 3.83 1.89 0.00", "Ir 3.83 0.00 1.89", "Ir 3.83 -1.89 0.00"]}, "change_in_the_cell's_moment_μB": {"PBEsol": 0.0, "r²SCAN": 0.8, "RPBE": 0.5}, "guest's_moment_μB": {"PBEsol": 0.0, "r²SCAN": 2.2, "RPBE": 1.3}, "Bader_charges_and_volumes_in_PBEsol": "Cr +0.99 e and 8.9 Å³", "elastic_dipole_eV": {"PBEsol": [-18.6, -19.2, -19.2, 0.0, 0.0, 0.0], "r²SCAN": [-15.9, -16.4, -16.4, 0.0, 0.0, 0.0], "RPBE": [-15.6, -16.2, -16.2, 0.0, 0.0, 0.0]}, "relaxation_volume_Å3": {"PBEsol": -7.9, "r²SCAN": -6.9, "RPBE": -7.7}}, "saddle": {"structure_in_PBEsol": {"point_group_within_0.04_Å": "m", "in_words": "One Cr has 1 Ir at 2.31 Å and 9 Ir at 2.54 to 2.75 Å, and lies 0.20 Å from a site of Ir, which in the perfect crystal has 12 neighbours at a mean 2.71 Å. One Ir lies between the sites, with 1 Cr at 2.31 Å and 5 Ir at 2.48 to 2.72 Å. A site of Ir, which in the perfect crystal has 12 neighbours at a mean 2.71 Å, is empty, with 10 Ir at 2.59 to 2.82 Å and 1 Cr at 2.87 Å from its middle. A second has the same distances.", "nearest_atoms_Å": ["Cr -0.71 -1.55 -0.71", "Ir 0.14 0.43 0.14", "Ir 1.28 -1.44 1.28", "Ir -0.70 2.61 -0.70", "Ir -2.58 -3.26 -0.67", "Ir -0.67 -3.26 -2.58", "Ir 1.23 -3.24 -0.68", "Ir -0.68 -3.24 1.23", "Ir -2.48 0.55 -0.61", "Ir -0.61 0.55 -2.48", "Ir 1.25 2.52 1.25", "Ir -2.55 -1.36 -2.55", "Ir 1.20 0.56 3.09", "Ir 3.09 0.56 1.20", "Ir -2.56 0.56 3.13", "Ir 3.13 0.56 -2.56", "Ir -2.55 -1.34 1.24", "Ir 1.24 -1.34 -2.55", "Ir -0.68 -1.34 3.15", "Ir 3.15 -1.34 -0.68"]}, "change_in_the_cell's_moment_μB": {"PBEsol": 0.0, "r²SCAN": 1.0, "RPBE": 0.0}, "guest's_moment_μB": {"PBEsol": 0.0, "r²SCAN": 1.9, "RPBE": 0.0}, "Bader_charges_and_volumes_in_PBEsol": "Cr +0.98 e and 8.7 Å³; Ir -0.06 e and 17.2 Å³", "elastic_dipole_eV": {"PBEsol": [-16.3, -2.9, -16.3, -1.8, -2.1, -1.8], "r²SCAN": [-14.4, 0.3, -14.4, -1.5, -3.2, -1.5], "RPBE": [-13.8, -1.7, -13.8, -1.6, -2.0, -1.6]}, "relaxation_volume_Å3": {"PBEsol": -4.9, "r²SCAN": -4.0, "RPBE": -4.7}}, "hop": {"largest_moves_between_its_ends": "Ir by (1.9, 0.0, -1.9) Å", "barrier_eV": {"PBEsol": 2.52, "r²SCAN": 2.51, "RPBE": 2.29}, "migration_dipole_eV": {"PBEsol": [2.8, 16.2, 2.8, -1.8, -2.1, -1.8], "r²SCAN": [1.8, 16.5, 1.8, -1.5, -3.2, -1.5], "RPBE": [2.2, 14.3, 2.2, -1.6, -2.0, -1.6]}, "migration_volume_Å3": {"PBEsol": 3.0, "r²SCAN": 2.9, "RPBE": 3.0}, "slopes_of_the_barrier": {"meV_per_%_of_biaxial_strain": {"(1 1 1)": {"PBEsol": -165, "r²SCAN": -164, "RPBE": -146}, "(1 -1 -1), (1 1 -1)": {"PBEsol": -87, "r²SCAN": -68, "RPBE": -73}, "(1 -1 1)": {"PBEsol": -92, "r²SCAN": -101, "RPBE": -81}}, "meV_per_%_of_strain_under_uniaxial_stress": {"[1 0 0], [0 0 1]": {"PBEsol": 26, "r²SCAN": 33, "RPBE": 24}, "[0 1 0]": {"PBEsol": -146, "r²SCAN": -155, "RPBE": -131}}}, "classical_rates_with_an_assumed_prefactor_of_1e13_per_s": {"at_400_°C": {"log10_of_hops_per_s": {"PBEsol": -5.9, "r²SCAN": -5.8, "RPBE": -4.1}, "factor_at_1_GPa_of_pressure": {"PBEsol": 0.72, "r²SCAN": 0.74, "RPBE": 0.72}, "range_of_the_methods_in_decades": 1.7}}}, "agreement_of_the_methods": "Each of the defect's volumes and slopes has 3 methods. Of the 8 that aren't close to zero, they agree on every sign, and their range is a median 16% of the largest size.", "series_in_PBEsol": {"hydrostatic_pressure": {"volume_change_%": [-1.5, 0.0, 1.5], "pressure_GPa": [6.04, 0.0, -5.57], "lowest_form": {"mean_distance_from_Cr_to_its_12_nearest_Ir_Å": [2.658, 2.671, 2.684], "mean_distance_from_an_empty_site_of_Ir_to_its_neighbours_Å": [2.654, 2.671, 2.689]}, "saddle": {"mean_distance_from_Cr_to_its_5_nearest_Ir_Å": [2.495, 2.503, 2.512], "mean_distance_from_an_empty_site_of_Ir_to_its_neighbours_less_any_that_has_left_its_site_Å": [2.702, 2.718, 2.734]}, "barrier_eV": [2.63, 2.521, 2.412]}, "biaxial_strain_on_(1 1 1)_unless_another_is_named": {"strain_%": [-2.0, -1.0, 0.0, 1.0, 2.0], "stress_GPa": [-19.63, -9.21, 0.0, 8.11, 15.22], "volume_change_per_unit_strain": 1.49, "lowest_form": {"mean_distance_from_Cr_to_its_12_nearest_Ir_Å": [2.644, 2.658, 2.671, 2.684, 2.697], "mean_distance_from_an_empty_site_of_Ir_to_its_neighbours_Å": [2.638, 2.655, 2.671, 2.689, 2.707]}, "saddle": {"plane": ["(1 -1 -1)", "(1 -1 -1)", null, "(1 1 1)", "(1 1 1)"], "mean_distance_from_Cr_to_its_5_nearest_Ir_Å": [2.489, 2.497, 2.503, 2.507, 2.504], "mean_distance_from_an_empty_site_of_Ir_to_its_neighbours_less_any_that_has_left_its_site_Å": [2.684, 2.701, 2.718, 2.733, 2.749]}, "barrier_eV": [2.625, 2.591, 2.521, 2.348, 2.158]}, "uniaxial_stress_along_[1 0 0]_unless_another_is_named": {"strain_%": [-1.0, 0.0, 1.0], "stress_GPa": [-5.1, 0.0, 4.96], "volume_change_per_unit_strain": 0.43, "lowest_form": {"direction": ["[0 1 0]", null, "[1 0 0]"], "mean_distance_from_Cr_to_its_12_nearest_Ir_Å": [2.667, 2.671, 2.675], "mean_distance_from_an_empty_site_of_Ir_to_its_neighbours_Å": [2.667, 2.671, 2.677]}, "saddle": {"direction": ["[1 0 0]", null, "[0 1 0]"], "mean_distance_from_Cr_to_its_5_nearest_Ir_Å": [2.507, 2.503, 2.517], "mean_distance_from_an_empty_site_of_Ir_to_its_neighbours_less_any_that_has_left_its_site_Å": [2.713, 2.718, 2.722]}, "barrier_eV": [2.488, 2.521, 2.376]}}, "run_times": ["PBEsol relaxation and search for lower states of the perfect supercell, in the DFT code (108 atoms): 64 s on 32 vCPUs (AMD EPYC).", "PBEsol relaxation and search for lower states, in the DFT code (107 atoms): 707 s on 32 vCPUs (Intel Xeon).", "PBEsol relaxations and searches for lower states under strain of the perfect supercell, in the DFT code, 5 runs (108 atoms): 132 to 537 s each on 32 vCPUs (AMD EPYC).", "PBEsol relaxations and searches for lower states under strain, in the DFT code, 3 runs (107 atoms): 796 to 3,493 s each on 32 vCPUs (AMD EPYC, Intel Xeon).", "PBEsol saddle search, in the DFT code (107 atoms): 1,191 s on 32 vCPUs (Intel Xeon).", "PBEsol saddle search and search for lower states, in the DFT code (107 atoms): 1,173 s on 32 vCPUs (Intel Xeon).", "PBEsol saddle searches and searches for lower states under strain, in the DFT code, 3 runs (107 atoms): 1,700 to 6,990 s each on 32 vCPUs (Intel Xeon).", "PBEsol saddle searches and searches for lower states under strain, in the DFT code, in which at least one calculation stopped for want of memory, 2 runs (107 atoms): 1,034 to 1,210 s each on 32 vCPUs (AMD EPYC).", "r²SCAN relaxation and search for lower states of the perfect supercell, in the DFT code (108 atoms): 136 s on 32 vCPUs (AMD EPYC).", "r²SCAN relaxation and search for lower states, in the DFT code (107 atoms): 1,392 s on 32 vCPUs (AMD EPYC 9755).", "r²SCAN saddle search and search for lower states, in the DFT code (107 atoms): 2,565 s on 32 vCPUs (AMD EPYC 9755).", "RPBE relaxation and search for lower states of the perfect supercell, in the DFT code (108 atoms): 66 s on 32 vCPUs (AMD EPYC).", "RPBE relaxation and search for lower states, in the DFT code (107 atoms): 1,248 s on 32 vCPUs (Intel Xeon).", "RPBE saddle search and search for lower states, in the DFT code (107 atoms): 963 s on 32 vCPUs (AMD EPYC)."]}